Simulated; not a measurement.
{"formula": "Na4VSe4", "space_group": "P4_2/nmc", "property": "relaxed structure and formation energy", "method": {"name": "r²SCAN+rVV10", "program": "dft"}, "notes": ["A learned potential took the relaxation's first steps, and DFT finished it. No distortion of lower symmetry was looked for, except any that an order of spins or orbitals brings, so the crystal may be unstable against one.", "The hull is built from a list of measured and predicted phases of these elements, in the same method. Most of those were relaxed by a learned potential and then loosely by DFT, which in a few left the potential's cell as it was.", "In our tests the cohesive energies of 22 transition metals missed by 0.4 eV per atom on average, and a compound carries its elements' errors in proportion.", "The formation energy is relative to bcc Na, bcc V and trigonal Se.", "Our list of phases has no other structure of this formula, so none was compared.", "r²SCAN+rVV10 can give a metal moments that are too large, or that the real one lacks, and can choose the wrong order."], "caution": "Some of these results are doubtful; see the notes after them.", "structure": {"origin_choice": 2, "cell": {"a": 8.305, "c": 6.493}, "sites": [["Na", "8g", 0.25, 0.0215, 0.595], ["V", "2a", 0.75, 0.25, 0.75], ["Se", "8g", 0.25, 0.5196, 0.0446]], "relaxed_in": "r²SCAN+rVV10", "before_relaxation": {"source": "a guess, made by putting other elements into another crystal's structure, and relaxing or resizing it with learned potentials", "space_group": "P4_2/nmc", "origin_choice": 2, "cell": {"a": 8.37, "c": 6.489}, "sites": [["Na", "8g", 0.25, 0.0219, 0.5942], ["V", "2a", 0.75, 0.25, 0.75], ["Se", "8g", 0.25, 0.5202, 0.0455]]}}, "values": {"formation_energy_eV_per_atom": -1.144, "energy_above_hull_meV_per_atom": 7, "cohesive_energy_eV_per_atom": 3.4, "band_gap_eV": 0.0, "states_at_fermi_level_per_eV_per_atom": 0.1, "unenhanced_sommerfeld_coefficient_mJ_per_K2_per_mol_of_atoms": 0.23, "density_g_per_cm3": 3.4, "volume_Å3_per_atom": 24.88, "magnetic_order": "ferromagnetic", "kind_of_order_is_decided_in_this_method": false, "net_moment_μB_per_formula_unit": 1.0, "dimensions_of_bonding": 3, "is_polar": false, "nearest_neighbours_Å": {"V–Se": 2.33, "Na–Se": 2.94}, "neighbours": {"Na": "6 Se (5 at 2.94 to 3.09 and 1 at 3.59 Å) and 1 V at 3.18 Å [NaSe₆ octahedron, uneven bonds, angles 69 to 102°]", "V": "4 Se at 2.33 Å [VSe₄ tetrahedron]", "Se": "1 V at 2.33 Å and 6 Na (5 at 2.94 to 3.09 and 1 at 3.59 Å)"}, "shortest_distances_of_other_pairs_Å": {"Na–Na": 3.77}, "lowest_mixture_of_other_formulas": [{"formula": "Na3VSe4", "space_group": "P-42_1c", "share_of_atoms": 0.444, "formation_energy_eV_per_atom": -1.077, "structure_is_from": "our own calculations"}, {"formula": "Na2Se", "space_group": "Fm-3m", "share_of_atoms": 0.333, "formation_energy_eV_per_atom": -1.253, "structure_is_from": "the Materials Project"}, {"formula": "NaVSe2", "space_group": "C2/m", "share_of_atoms": 0.222, "formation_energy_eV_per_atom": -1.148, "structure_is_by_analogy": true}], "energy_above_that_mixture_meV_per_atom": 7}, "notes_on_the_results": {"notes": ["The states at the Fermi level are averaged over about 0.1 eV. Its bands overlap so little that this average may be what gives it most of them, so they and the Sommerfeld coefficient are only rough.", "Through its 6 Se, Na shares a face with 1 V, edges with 12 Na, and corners with 6 Na (Na–Se–Na 166 to 168°) and 3 V. Through its 4 Se, V shares faces with 4 Na, and corners with 12 Na.", "The relaxed crystal is itself among the listed phases, one built by analogy with a form of Cs₄VSe₄.", "The magnetic order is undecided, since the lowest states are too close to rank with confidence.", "The V ions lie on a symmetry axis and, by a rough count from the net moment, may have their d level partly filled, and no run started from a Jahn–Teller distortion that alternates from ion to ion. So r²SCAN+rVV10 could have missed a gap that needs such a distortion, or an order of the orbitals or charges.", "It has no gap, as the valence and conduction bands overlap, by at least 0.03 eV.", "Its bands, in r²SCAN+rVV10, touch or overlap only slightly, and that functional can close a real gap."], "on_the_method": {"known_error": "On compounds with a large volume per atom in our tests, it missed measured formation enthalpies by 0.06 eV per atom and volumes by 1.7% on average. Its competing phases and elements may have used any of our builds. Put on one zero, their energies agreed within 0.13 meV per atom in nine of ten, but about one magnetic run in fifty ended in another state."}}, "run_times": {"relaxation_and_ground_state": ["The learned potential PET-OMat, first guess at the structure, which DFT may not use (18 atoms): 10 s on 4 vCPUs (Intel Xeon).", "r²SCAN+rVV10 single point, 2 runs (18 atoms): 17 s (96 k-points, light settings) and 24 s (24 k-points, spin-polarised) on 4 vCPUs (Intel Xeon).", "r²SCAN+rVV10 single point, 8 runs (spin-polarised): from 11 s (18 atoms, 108 k-points, light settings) to 2.0 min (36 atoms, 108 k-points) on 16 vCPUs (Intel Xeon), summing to 5.6 min.", "r²SCAN+rVV10 relaxation (18 atoms, 96 k-points, spin-polarised, 5 steps): 34 s on 16 vCPUs (Intel Xeon).", "r²SCAN+rVV10 single point with band energies, 4 runs (18 atoms, 216 k-points, spin-polarised): from 29 s (bands at 7 k-points) to 54 s (bands at 73 k-points) on 16 vCPUs (Intel Xeon), summing to 2.5 min.", "Together these used 2.4 vCPU-hours."]}}